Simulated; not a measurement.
{"formula": "Y2CdS4", "space_group": "Fd-3m", "property": "surface energy and band edges", "of": {"face": "(1 1 0)", "terminations": ["half a plane of S, with Y at 0.10 Å beneath it as cut", "half a plane of S, with YCdS2 at 1.88 Å beneath it as cut"]}, "method": {"name": "r²SCAN+rVV10 on a slab", "program": "dft"}, "notes": ["The cut leaves half of one plane on each side, and a face that ends in a whole plane can have very different values.", "The cut breaks 7.9 Y–S (2.73 Å) and 3.4 Cd–S (2.55 Å) bonds per nm², for the two new faces together.", "The slab's two sides differ, so its energy and stress are their means, and any pair of numbers is in the order of the terminations.", "The slab is bare and stoichiometric. A learned potential (PET-OMat) chose its cut.", "The remaining notes are on the crystal's structure and ground state.", "The gap in r²SCAN+rVV10 is typically 20 to 30% too narrow, by our tests."], "caution": "Some of these results are doubtful; see the notes after them.", "structure": {"origin_choice": 2, "cell": {"a": 11.206}, "sites": [["Y", "16c", 0, 0, 0], ["Cd", "8b", 0.375, 0.375, 0.375], ["S", "32e", 0.2434, 0.2434, 0.2434]], "relaxed_in": "r²SCAN+rVV10", "starting_structure": "a calculated one from the Materials Project", "slab": {"atoms": 70, "thickness_A": 19.8, "surface_cell": {"a": 7.92, "b": 11.21, "gamma": 90.0}}}, "values": {"mean_surface_energy_J_per_m2": null, "ionisation_energy_eV": null, "electron_affinity_eV": null}, "ground_state": {"method": "r²SCAN+rVV10", "program": "dft", "energy_above_hull_meV_per_atom": 6, "magnetic_order": "none"}, "notes_on_the_results": {"notes": ["As cut, the slab has an electric field inside, from a polar cut or from charge that passes between its sides, and it wasn't relaxed. Another termination of this face needn't have one. Such a field tilts a slab's levels, and makes its energy depend on its thickness. So its figures are unreliable, and none is given as a value.", "The remaining notes are on the crystal's structure and ground state.", "Learned potentials relaxed some other structures of this formula and put them higher, and DFT didn't calculate them, so one may still be lower."], "on_the_method": {"known_error": "None applies, since it gives no value."}}, "run_times": {"this_property": ["The learned potential PET-OMat, first guess at the structure, which DFT may not use (14 atoms): 9 s on 4 vCPUs (AMD EPYC).", "The learned potential PET-OMat, screening and relaxations of candidate slabs, 3 runs (at most 128 atoms): from 1.9 min (1 face) to 5.0 min (8 faces) on 16 vCPUs (AMD EPYC), summing to 9.2 min.", "r²SCAN+rVV10 single point, 3 runs (84 atoms, cell with vacuum): from 5 s (6 k-points) to 8 s (28 k-points) on one H100 GPU, summing to 19 s.", "r²SCAN+rVV10 single point, 6 runs: from 15 s (14 atoms, 42 k-points) to 6.0 min (28 atoms, 336 k-points) on 4 vCPUs, summing to 12 min.", "r²SCAN+rVV10 single point, 11 runs: from 16 s (56 atoms, 2 k-points, cell with vacuum) to 2.7 min (70 atoms, 35 k-points, cell with vacuum) on 16 vCPUs (AMD EPYC), summing to 8.7 min.", "r²SCAN+rVV10 relaxation in a fixed cell, 5 runs (6 k-points, cell with vacuum): from 33 s (42 atoms, 7 steps) to 99 s (56 atoms, 7 steps) on 16 vCPUs, summing to 5.2 min.", "r²SCAN+rVV10 relaxation in a fixed cell (84 atoms, 6 k-points, cell with vacuum, 13 steps): 11 s on one H100 GPU.", "r²SCAN+rVV10 single point with band energies, 3 runs (6 k-points, bands at 14 k-points, cell with vacuum): from 99 s (70 atoms) to 3.0 min (84 atoms) on 16 vCPUs (AMD EPYC), summing to 6.3 min.", "r²SCAN+rVV10 single point with band energies (14 atoms, 3×3×3 k-mesh, bands at 1 k-point): 7 s on 4 vCPUs (AMD EPYC 7R13).", "HSE06 single point, 4 runs: from 13 s (14 atoms, 3×3×3 k-mesh) to 1.7 min (56 atoms, 2 k-points, cell with vacuum) on 16 vCPUs, summing to 4.6 min.", "Together these used 9.9 vCPU-hours and 30 s of an H100.", "These runs were for 5 cuts of its faces together."]}}